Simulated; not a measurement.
{"formula": "K3Na(SO3)2", "space_group": "P-3m1", "property": "orbital make-up of the electronic states", "method": {"name": "r²SCAN, with Löwdin's projections of the states", "program": "our DFT code", "known_error": "In our tests on 61 crystals, our DFT code and VASP agreed within 0.05 eV on a centre and 1 point on a share nine times in ten, but another choice of orbitals often changes a share by 10 to 60% of itself, and typically moves a centre by 0.1 eV, or by 0.3 for an early metal's d and 0.7 for a metal's p."}, "notes": ["Our DFT code projects the states on free atoms' orbitals, made orthogonal by Löwdin's method, and our own script averages over energy, so counts and shares are approximate.", "A shell's centre is the mean energy of the middle 80% of its filled states, over all its element's atoms, and its marks are the means around their 10% and 90% points. Its count includes its share of the bonds, so a formally empty shell has one too.", "What a shell has below the lowest energy that is counted, as in the 2s bands of N, O and F, is left out, so its count can be short.", "Energies are from the valence-band top, and states are counted down to −12 eV, or −17 for K 3p. A shell may have gaps between its marks, so its centre is a mean and needn't be a level. Weight in a distant band can pull a mark far out, and the centre too.", "The shares of the highest filled and the lowest empty state are means over any states that are degenerate with them. Those within 0.3 eV can differ, since a flatter band nearby can outweigh that state.", "The remaining notes are on the crystal's structure and ground state.", "The gap in r²SCAN is typically 20 to 30% too narrow, by our tests."], "caution": "Some of these results are doubtful; see the notes after them.", "structure": {"cell": {"a": 5.721, "c": 6.859}, "sites": [["K", "1a", 0, 0, 0], ["K", "2d", "1/3", "2/3", 0.3306], ["Na", "1b", 0, 0, 0.5], ["S", "2d", "1/3", "2/3", 0.8018], ["O", "6i", 0.1917, 0.8083, 0.7127]], "relaxed_in": "r²SCAN", "starting_structure": "a calculated one from the Alexandria database"}, "values": {"filled_shells": {"K 3p": {"electrons_per_atom": 6.0, "centre_eV": -12.24, "lower_mark_eV": -12.4, "upper_mark_eV": -12.1}, "S 3p": {"electrons_per_atom": 2.1, "centre_eV": -5.18, "lower_mark_eV": -6.6, "upper_mark_eV": -0.3}, "O 2p": {"electrons_per_atom": 5.0, "centre_eV": -3.14, "lower_mark_eV": -6.6, "upper_mark_eV": -0.8}}, "shares_within_0.3_eV_of_the_valence_band_top_percent": {"O 2p": 59, "S 3p": 19, "the rest": 21}, "shares_within_0.3_eV_of_the_conduction_band_bottom_percent": {"S 3p": 32, "O 2p": 17, "the rest": 51}, "shares_of_the_highest_filled_state_percent": {"O 2p": 58, "S 3p": 20, "the rest": 21}, "shares_of_the_lowest_empty_state_percent": {"S 3p": 31, "O 2p": 16, "the rest": 53}}, "ground_state": {"method": "r²SCAN", "program": "our DFT code", "energy_above_hull_meV_per_atom": 81, "magnetic_order": "none"}, "notes_on_the_results": {"notes": ["The highest energy at which K 3p holds most of the states is −12.03 eV, and the next band begins 1.90 eV above that.", "The rest of the states lies in shells that aren't named, such as most elements' outer s, or in no orbital, as between the atoms. At the conduction-band bottom it is so large that the named shells are a poor description. Most metals' empty p shells aren't projected on, so their neighbours' counts and shares take in part of that weight."]}, "run_times": {"this_property": ["Our DFT code, r²SCAN single point with density of states (12 atoms, 100 k-points, 968-point k-mesh for the density of states): 14 s on 16 vCPUs (Intel Xeon)."]}}